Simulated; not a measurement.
{"material": "amorphous Si₇₄Zr₂₁B₅ oxide", "family": "silicate glasses and oxynitrides", "design": {"base": "Si", "second": "B", "second_percent": 5, "third": "Zr", "third_percent": 21, "fourth": null, "fourth_percent": 0, "nitrogen": 0}, "nominal_atomic_percent": {"B": 1.68, "O": 66.39, "Si": 24.87, "Zr": 7.06}, "method": "One cell of this glass, which learned potentials quenched from the melt and DFT then relaxed. One cell's values scatter about the glass's. Springs kept the hot anions from pairing. So fast a quench leaves more disorder than a real glass has, and the composition may really crystallise or unmix. VASP then calculated the cells in r²SCAN+rVV10 at one k-point, without spin. A cell counts as relaxed if no force is over 0.15 eV/Å. A learned potential proposes how the ions follow a strain or a field, and directions in which it slides are pinned. That can leave one cell's modulus a fifth too high. The moduli are Voigt's averages, an upper bound. Neighbours are counted within 1.32 times the cation's usual distance to its three nearest anions, and their means are over the cations. The mean bond length averages each kind of bond's median. The formation energy is from the elements' crystals and molecules, whose runs had their own cutoff and k-meshes, with no correction. The electrons' responses are plain r²SCAN's. The spectrum is of independent electrons on a finer mesh, with the empty bands raised by HSE06's shift. Tauc's line is fitted where α is 30,000 to 200,000 per cm, and no gap is given where it ends well below the cells' lowest transitions. The index is at 633 nm, from ε∞ in a finite field, with that spectrum's dispersion.", "check_against_measurements": {"summary": "Against measurements on dense films and bulk glasses of oxides and oxynitrides, this method's mean error, and its root-mean-square error in a change, were: density 1% low and 5% (45 cases); Young's modulus 18% low and 21% (29 cases); index 1% high and 3% (34 cases); dielectric constant κ 3% low and 37% (76 cases); Tauc gap 13% low and 23% (31 cases, and 1 with no value). Over amorphous materials of all sorts, they were 1% high and 2% for 50 bond lengths, and 1% high and 13% for 53 coordination numbers. No formation energy or thermal conductivity was compared.", "properties": {"density": {"bar": "met", "least_change_taken_as_resolved": "12%"}, "Young's modulus": {"bar": "missed, with an error in a change of 21% (23% among films), against a bar of 11% and 64% for predicting no change", "least_change_taken_as_resolved": "26%"}, "refractive index": {"bar": "missed, with an error in a change of 4.1% among films, against a bar of 3.5% and 19% for predicting no change", "least_change_taken_as_resolved": "7%"}, "dielectric constant κ": {"bar": "missed, with an error in a change of 37% (45% among films), against a bar of 15% and 90% for predicting no change", "least_change_taken_as_resolved": "57%"}, "Tauc gap": {"bar": "missed, with an error in a change of 23%, against a bar of 9% and 39% for predicting no change", "least_change_taken_as_resolved": "26%"}, "mean bond length": {"bar": "missed, with an error in a change of 2.7% among films, against a bar of 2% and 22% for predicting no change", "least_change_taken_as_resolved": "4%"}, "mean coordination number": {"bar": "missed, with an error in a change of 13% (15% among films), against a bar of 10% and 69% for predicting no change", "least_change_taken_as_resolved": "17%"}}}, "atoms_in_the_cell": {"B": 2, "O": 67, "Si": 25, "Zr": 7}, "density_g_per_cm3": 2.85, "youngs_modulus_gpa": 68.103, "mean_coordination": 4.265, "mean_bond_length_angstrom": 1.738, "formation_energy_ev_per_atom": -3.068, "bulk_modulus_gpa": 44.485, "shear_modulus_gpa": 27.354, "failures": [], "structure_from_the_learned_potential": {"cubic_cell_side_angstrom": 11.284, "positions_angstrom": {"B": [[3.602, 10.17, 6.972], [3.708, 8.481, 3.46]], "O": [[7.976, 0.02, 5.002], [3.379, 9.259, 4.483], [4.788, 9.691, 7.382], [6.691, 8.462, 0.792], [5.53, 1.315, 5.024], [7.398, 6.438, 5.621], [6.07, 4.663, 4.267], [10.313, 6.53, 10.457], [5.068, 8.125, 3.133], [2.482, 10.88, 2.501], [9.612, 3.972, 10.968], [7.615, 9.069, 3.143], [1.427, 2.95, 10.503], [7.862, 2.712, 8.775], [6.113, 4.091, 10.517], [1.636, 5.419, 0.085], [9.271, 3.575, 6.795], [3.687, 0.138, 6.276], [2.549, 7.001, 6.681], [2.387, 9.624, 7.201], [8.682, 5.203, 8.782], [5.83, 1.25, 7.718], [7.736, 2.604, 4.882], [9.025, 8.377, 5.914], [11.253, 4.585, 9.032], [7.825, 3.089, 1.329], [0.355, 7.849, 1.316], [5.463, 10.624, 3.494], [3.774, 4.027, 0.149], [3.563, 4.409, 3.408], [0.994, 3.889, 3.883], [3.441, 4.902, 8.091], [1.958, 3.169, 1.694], [6.402, 8.85, 5.333], [4.823, 5.928, 6.087], [2.925, 8.102, 2.4], [10.691, 7.993, 3.805], [4.713, 6.496, 10.96], [5.752, 9.185, 9.723], [0.329, 8.29, 6.273], [6.023, 1.309, 0.383], [9.889, 10.669, 10.032], [10.746, 1.993, 8.977], [1.178, 7.778, 8.767], [7.193, 1.069, 2.795], [4.093, 2.557, 9.168], [4.581, 7.261, 8.327], [2.467, 8.537, 11.208], [6.986, 8.155, 7.661], [8.496, 10.172, 0.894], [7.242, 0.378, 9.741], [9.334, 0.034, 7.184], [5.492, 5.278, 1.712], [9.119, 7.575, 1.69], [4.624, 10.056, 0.655], [5.407, 2.836, 2.47], [10.406, 3.131, 2.055], [2.852, 1.896, 3.898], [10.8, 5.68, 2.51], [10.469, 10.309, 4.978], [6.756, 4.368, 6.995], [10.105, 1.617, 5.193], [11.173, 10.599, 1.089], [9.482, 1.339, 0.341], [3.951, 2.759, 6.572], [9.764, 4.179, 4.352], [1.721, 2.927, 7.926]], "Si": [[9.856, 11.014, 0.307], [0.617, 3.085, 9.097], [9.498, 0.155, 5.595], [3.831, 6.256, 7.312], [5.125, 4.346, 2.995], [5.536, 8.558, 8.278], [10.458, 8.707, 5.249], [9.925, 5.105, 9.837], [2.376, 3.284, 3.259], [4.832, 1.401, 6.518], [7.495, 7.965, 6.14], [9.251, 2.996, 5.295], [2.187, 3.899, 0.28], [8.034, 8.734, 1.632], [10.863, 4.212, 3.177], [7.06, 1.209, 4.405], [6.153, 9.221, 3.806], [10.556, 7.251, 2.372], [9.361, 2.9, 0.853], [6.6, 2.093, 1.688], [8.118, 4.022, 7.833], [3.298, 3.287, 7.974], [5.082, 4.976, 0.108], [6.258, 5.299, 5.737], [1.597, 8.178, 7.268]], "Zr": [[9.118, 0.863, 8.92], [6.009, 2.206, 9.629], [3.636, 0.044, 4.002], [1.59, 9.559, 1.413], [4.454, 8.096, 0.829], [0.959, 7.075, 10.62], [6.392, 10.421, 11.12]]}}, "structure_relaxed_by_dft": {"cubic_cell_side_angstrom": 11.236, "positions_angstrom": {"B": [[3.594, 10.167, 6.995], [3.671, 8.437, 3.437]], "O": [[7.941, 0.008, 4.966], [3.332, 9.226, 4.458], [4.771, 9.722, 7.464], [6.653, 8.417, 0.821], [5.5, 1.326, 4.969], [7.369, 6.413, 5.735], [6.101, 4.699, 4.219], [10.287, 6.516, 10.405], [5.031, 8.053, 3.141], [2.478, 10.885, 2.481], [9.591, 3.962, 10.923], [7.584, 8.97, 3.18], [1.418, 2.9, 10.454], [7.851, 2.67, 8.768], [6.103, 4.07, 10.426], [1.641, 5.364, 0.104], [9.229, 3.536, 6.76], [3.68, 0.172, 6.281], [2.536, 6.982, 6.603], [2.381, 9.597, 7.172], [8.635, 5.179, 8.738], [5.862, 1.293, 7.64], [7.703, 2.595, 4.814], [8.973, 8.384, 5.895], [11.205, 4.546, 8.975], [7.784, 3.103, 1.317], [0.39, 7.851, 1.287], [5.446, 10.557, 3.508], [3.78, 3.959, 0.135], [3.563, 4.432, 3.393], [1.002, 3.897, 3.876], [3.376, 4.895, 8.075], [1.979, 3.117, 1.703], [6.328, 8.784, 5.366], [4.777, 5.839, 6.043], [2.908, 8.098, 2.345], [10.64, 7.929, 3.781], [4.66, 6.444, 10.844], [5.604, 9.062, 9.825], [0.317, 8.274, 6.237], [5.977, 1.32, 0.372], [9.818, 10.579, 10.017], [10.68, 1.944, 8.943], [1.189, 7.727, 8.71], [7.161, 1.043, 2.744], [4.055, 2.521, 9.105], [4.575, 7.227, 8.245], [2.494, 8.507, 11.102], [6.986, 8.223, 7.724], [8.441, 10.143, 0.949], [7.16, 0.315, 9.683], [9.331, 0.014, 7.123], [5.473, 5.282, 1.666], [9.099, 7.54, 1.652], [4.583, 10.045, 0.734], [5.386, 2.846, 2.465], [10.368, 3.098, 2.057], [2.861, 1.918, 3.945], [10.79, 5.652, 2.441], [10.441, 10.27, 4.889], [6.71, 4.286, 6.971], [10.074, 1.619, 5.122], [11.124, 10.573, 1.119], [9.412, 1.332, 0.335], [3.953, 2.799, 6.518], [9.721, 4.201, 4.326], [1.698, 2.88, 7.868]], "Si": [[9.799, 10.962, 0.337], [0.601, 3.038, 9.05], [9.474, 0.155, 5.532], [3.797, 6.222, 7.257], [5.125, 4.369, 2.973], [5.498, 8.542, 8.318], [10.404, 8.674, 5.204], [9.888, 5.092, 9.786], [2.387, 3.289, 3.266], [4.826, 1.435, 6.469], [7.457, 7.961, 6.194], [9.212, 2.995, 5.246], [2.19, 3.841, 0.281], [8.0, 8.684, 1.658], [10.828, 4.207, 3.154], [7.027, 1.19, 4.356], [6.112, 9.14, 3.826], [10.542, 7.224, 2.328], [9.321, 2.894, 0.849], [6.566, 2.1, 1.671], [8.082, 3.975, 7.81], [3.263, 3.28, 7.92], [5.06, 4.945, 0.065], [6.237, 5.26, 5.731], [1.592, 8.154, 7.213]], "Zr": [[9.061, 0.801, 8.872], [5.968, 2.182, 9.571], [3.611, 0.052, 4.0], [1.637, 9.575, 1.348], [4.458, 8.047, 0.781], [0.991, 7.029, 10.566], [6.341, 10.391, 11.135]]}}, "run_times": ["melt and quench on the learned potential PET-MAD-S 1.6 (with VASP's single points, to correct its pressure), 6 runs (99 to 101 atoms): 5,961 to 8,568 s each on 4 vCPUs (AMD EPYC).", "r²SCAN+rVV10 relaxation in VASP, 6 runs (99 to 101 atoms): 297 to 749 s each on 16 vCPUs (AMD EPYC).", "r²SCAN response to a field in VASP, 4 runs (101 atoms): 741 to 2,112 s each on 16 vCPUs (AMD EPYC, Intel Xeon).", "r²SCAN response to a field in VASP (again, by damped steps, as the Born charges had missed their sum rule), 2 runs (101 atoms): 1,234 to 1,772 s each on 16 vCPUs (AMD EPYC, Intel Xeon).", "r²SCAN+rVV10 force constants in VASP, 4 runs (101 atoms): 522 to 845 s each on 16 vCPUs (AMD EPYC).", "r²SCAN+rVV10 elastic constants in VASP, 6 runs (99 to 101 atoms): 733 to 1,701 s each on 16 vCPUs (AMD EPYC, Intel Xeon).", "HSE06 levels in VASP, 4 runs (101 atoms): 195 to 300 s each on 16 vCPUs (AMD EPYC).", "r²SCAN optical spectrum in VASP, 4 runs (101 atoms): 468 to 738 s each on 16 vCPUs (AMD EPYC)."]}